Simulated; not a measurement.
{"formula": "Ti2Pd9Au", "space_group": "P4/mmm", "property": "Mössbauer parameters", "of": {"nucleus": "197Au"}, "method": {"name": "r²SCAN", "program": "dft", "known_error": "Those of linear gold(I) were 11 to 38% too small, and those of square-planar gold(III) up to 1.9 mm/s off, most of all where the measured one is near zero."}, "notes": ["Spin–orbit coupling is left out, which can move the gradients at and beside Au. In our tests it moved some heavy elements' by next to nothing, and Bi's in Bi₂Se₃ by over half."], "values": {"sites": {"Au": {"isomer_shift_mm_per_s": null, "quadrupole_splitting_mm_per_s": 0.59, "Vzz_1e21_V_per_m2": 5.59, "asymmetry": 0, "Vzz_axis": "along c"}}}, "structure": {"cell": {"a": 3.916, "c": 11.779}, "sites": [["Ti", "2g", 0, 0, 0.3302], ["Pd", "1c", 0.5, 0.5, 0], ["Pd", "2e", 0, 0.5, 0.5], ["Pd", "2h", 0.5, 0.5, 0.3385], ["Pd", "4i", 0, 0.5, 0.1771], ["Au", "1a", 0, 0, 0]], "relaxed_in": "r²SCAN", "starting_structure": "a calculated one from the Alexandria database"}, "ground_state": {"method": "r²SCAN", "program": "dft", "energy_above_hull_meV_per_atom": 0, "magnetic_order": "none"}, "notes_on_the_results": {"notes": ["The parameters are for atoms at rest. Velocities are for the γ ray of 77.3 keV. The splitting has the sign of eQVzz, for the ground level's tabulated quadrupole moment Q of +547 mb (Stone, IAEA, INDC(NDS)-0833, 2021).", "At Au the isomer shift comes out as +1.98 mm/s.", "By Löwdin's projections in the DFT code, Au's d orbitals hold 9.71 electrons, and dxy + dx²−y² − (dxz + dyz)/2 − dz² is 0.00, with z along the axis of Vzz. These counts move charge from anions to cations, so they compare only between sites with like neighbours, and to about 0.03 electron. A positive imbalance makes Vzz more positive, but uneven p orbitals, which aren't counted, often outweigh it.", "The isomer shift is against a source in Pt, from the density at the nucleus by a straight line that is fitted to the measured shifts of 12 sites. It misses those by nearly a fifth of their range, so the shift isn't given as a value."]}, "run_times": {"this_property": ["r²SCAN single point with electric field gradients (12 atoms, 1,024 k-points): 77 s on 4 vCPUs (Intel Xeon).", "r²SCAN single point with electric field gradients on a coarser k-mesh as a check (12 atoms, 486 k-points): 24 s on 4 vCPUs (AMD EPYC).", "r²SCAN single point (12 atoms, 486 k-points): 37 s on 4 vCPUs (AMD EPYC).", "Together these used 9.2 vCPU-minutes."]}}